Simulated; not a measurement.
{"formula": "Al5Sb3Te3", "space_group": "Pmm2", "property": "Pockels effect", "method": {"name": "r²SCAN perturbation theory for χ⁽²⁾, the Raman tensors and the Born charges, and r²SCAN+rVV10 finite displacements for the vibrations at Γ, in a clamped cell at 0 K and at low optical frequency", "program": "The DFT code, with our own scripts for combining those by Veithen, Gonze and Ghosez's formula", "known_error": "In our tests on three crystals whose gaps in r²SCAN are under 1.5 eV, CdSe's r was 0.9 times the measured one, GaAs's 1.4 times, and CuCl's had the wrong sign."}, "notes": ["r is in Voigt's notation, with x, y and z along a, b and c. Symmetry gives the entries that aren't listed, and all change sign in the inverted crystal.", "Each largest value is over all polarisations of the light and directions of the field. The field's sense, which isn't given, is the one that makes r positive, and its parts' signs follow that.", "A field E changes the refractive index n by −n³rE/2.", "The values leave out spin–orbit coupling.", "The remaining notes are on the crystal's structure and ground state.", "Without spin–orbit coupling, a narrow gap in r²SCAN+rVV10 of a compound of Sb, Te, Hg or Tl can be too wide as well as too narrow."], "values": {"largest_r_pm_per_V": 3.03, "largest_n3r_pm_per_V": 74.9, "largest_n3r_over_the_permittivity_along_the_field_pm_per_V": 7.14, "of_the_largest_r": {"light_polarised": "at θ = 52° from z and φ = 0° from x", "field": "at θ = 51° from z and φ = 0° from x", "electrons_part_pm_per_V": 3.31, "ions_part_pm_per_V": -0.28, "clamped_permittivity_along_the_field": 10.5, "vibrations_that_give_most": [{"frequency_cm-1": 318, "part_pm_per_V": -0.24, "kinetic_energy": "82% on Al and 17% on Sb"}, {"frequency_cm-1": 37, "part_pm_per_V": 0.24, "kinetic_energy": "84% on Te and 13% on Sb"}, {"frequency_cm-1": 241, "part_pm_per_V": -0.24, "kinetic_energy": "82% on Al and 18% on Te"}]}, "r_pm_per_V": {"r13": -2.48, "r51": -2.44, "r42": 1.97, "r23": 1.9, "r33": -0.93}, "electrons_parts_pm_per_V": {"r13": -2.73, "r51": -2.74, "r42": 2.52, "r23": 2.51, "r33": -0.73}, "ions_parts_pm_per_V": {"r13": 0.25, "r51": 0.3, "r42": -0.55, "r23": -0.61, "r33": -0.21}, "refractive_indices_for_light_polarised": {"along a": 2.914, "along b": 2.919, "along c": 2.908}}, "structure": {"cell": {"a": 4.283, "b": 12.847, "c": 6.114}, "sites": [["Al", "1a", 0, 0, 0], ["Al", "2g", 0, 0.342, 0.0114], ["Al", "2h", 0.5, 0.1699, 0.5034], ["Sb", "1c", 0.5, 0, 0.2555], ["Sb", "2g", 0, 0.1724, 0.7588], ["Te", "1b", 0, 0.5, 0.757], ["Te", "2h", 0.5, 0.3457, 0.2786]], "relaxed_in": "r²SCAN+rVV10", "starting_structure": "a calculated one from the Alexandria database"}, "ground_state": {"method": "r²SCAN+rVV10", "program": "dft", "energy_above_hull_meV_per_atom": 7, "magnetic_order": "none"}, "notes_on_the_results": {"notes": ["The electrons' response keeps r²SCAN's own gap, which is about 1.2 eV on its k-mesh, though a mesh can miss the band edges. The cell is clamped, as above its acoustic resonances, so the part that a piezoelectric strain adds is left out.", "The product n³r is largest for about the same light and field as r.", "The ratio of n³r to the clamped permittivity along the field is largest for about the same light and field as r."]}, "run_times": {"this_property": ["r²SCAN DFPT Raman tensors and χ⁽²⁾ with their ground state (11 atoms, 48 k-points, 585-point k-mesh for the density and further k-points of its own for the field's response): 7.8 min on 16 vCPUs (AMD EPYC).", "r²SCAN+rVV10 finite-difference Γ-point phonons with their ground state (11 atoms, 72 k-points): 8.5 min on 4 vCPUs (Intel Xeon Platinum 8488C).", "r²SCAN DFPT permittivity and Born charges with their ground state (11 atoms, 72 k-points, further k-points of its own for the field's response): 54 s on 16 vCPUs (AMD EPYC).", "Together these used 2.9 vCPU-hours."]}}